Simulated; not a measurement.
{"formula": "Ca3Ti2O7", "space_group": "I4/mmm", "property": "band gap", "method": {"name": "HSE06, without phonons or spin–orbit coupling, but for the values that name the coupling", "program": "dft", "known_error": "In our tests on 25 oxides of early transition metals to which it gave 2 to 4 eV, HSE06 missed the measured gap, mostly an edge of absorption, by 0.4 eV on average, and was usually too wide."}, "notes": ["Coordinates of k are in the reciprocal axes of the conventional cell."], "structure": {"cell": {"a": 3.842, "c": 19.48}, "sites": [["Ca", "2a", 0, 0, 0], ["Ca", "4e", 0, 0, 0.1851], ["Ti", "4e", 0, 0, 0.3993], ["O", "2b", 0, 0, 0.5], ["O", "4e", 0, 0, 0.3003], ["O", "8g", 0, 0.5, 0.0987]], "relaxed_in": "r²SCAN", "starting_structure": "a guess, made by putting other elements into another crystal's structure, and relaxing or resizing it with learned potentials"}, "values": {"band_gap_eV": 3.4, "gap_type": "indirect", "valence_top_at": "zone-boundary point k = (0.5, 0.5, 0)", "conduction_bottom_at": "Γ", "least_direct_gap_eV": 3.85, "least_direct_gap_at": "Γ", "band_gap_with_spin_orbit_eV": 3.4}, "measured": ["Measured on Ca3Ti2O7 (Cmc21): band gap 3.94 eV (single crystal, 300 K, optical absorption)."], "ground_state": {"method": "r²SCAN", "program": "dft", "energy_above_hull_meV_per_atom": 47, "band_gap_eV": 2.3, "magnetic_order": "none"}, "notes_on_the_results": {"notes": ["Spin–orbit coupling doesn't change the gap in r²SCAN on this structure, and so is taken not to change HSE06's.", "The remaining notes are on the crystal's structure and ground state.", "Another structure of this formula, one from the Materials Project in space group Cmc2_1, lies 36 meV per atom below the crystal."]}, "run_times": {"this_property": ["HSE06 single point with band energies (12 atoms, 72 k-points, bands at 1 k-point): 15 s on 16 vCPUs (AMD EPYC).", "r²SCAN+SOC single point with band energies (12 atoms, 72 k-points, with a search for the band edges over many further k-points): 10 s on 16 vCPUs (AMD EPYC).", "Together these used 6.7 vCPU-minutes.", "Of these, the runs added for a study of the band edges with spin–orbit coupling (methods run: r²SCAN+SOC) used 2.7 vCPU-minutes.", "A calculation may also rest on runs that weren't added for it."]}}